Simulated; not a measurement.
{"formula": "Ba2Pr2Co4O11", "space_group": "P2/m", "property": "altermagnetism and spin splitting", "method": {"name": "r²SCAN+U (U = 2.3 eV on Co)", "program": "our DFT code", "known_error": "Its classing of a given order agreed with a second analysis for all 137 antiferromagnets in our tests, so it is as sure as the calculated order and structure."}, "notes": ["The class leaves out the moments of the 4f electrons that are held in the core, and so holds only while those have no order of their own.", "The remaining notes are on the crystal's structure and ground state.", "Pr is calculated as trivalent, with its 4f electrons held in the core, so their moment and levels are left out. Its PAW file is pslibrary's, regenerated with an added f projector that was set by agreement with VASP.", "r²SCAN+U can choose the wrong magnetic order, or give one to a crystal that really has none.", "With a U, an order of the d orbitals can distort a crystal far more than it really does."], "caution": "The crystal's structure or ground state is in some doubt; see the notes after the results.", "structure": {"cell": {"a": 7.7, "b": 3.946, "c": 7.895, "beta": 90.15}, "sites": [["Ba", "2m", 0.0002, 0, 0.7514], ["Pr", "2m", 0.4984, 0, 0.7692], ["Co", "2n", 0.2506, 0.5, 0.001], ["Co", "2n", 0.2519, 0.5, 0.4991], ["O", "1b", 0, 0.5, 0], ["O", "1e", 0.5, 0.5, 0], ["O", "1f", 0, 0.5, 0.5], ["O", "2m", 0.2671, 0, 0.9998], ["O", "2m", 0.3002, 0, 0.5009], ["O", "2n", 0.2917, 0.5, 0.7271], ["O", "2n", 0.2965, 0.5, 0.2736]], "relaxed_in": "r²SCAN+U (U = 2.3 eV on Co)", "starting_structure": "a calculated one from the Open Quantum Materials Database"}, "values": {"is_altermagnet_without_4f_moments": false, "largest_spin_moment_within_a_sphere_without_4f_moments_μB": 2.61}, "ground_state": {"method": "r²SCAN+U", "program": "our DFT code", "energy_above_hull_meV_per_atom": 15, "magnetic_order_without_4f_moments": "antiferromagnetic"}, "notes_on_the_results": {"notes": ["In the calculated order, spins are opposed in all of the Co2–Co2 pairs at 3.82 Å and in none of the Co1–Co1 pairs at 3.84 Å. An element's sites are numbered as they come in the structure. The real crystal's pattern can be another.", "It isn't an altermagnet, since a translation takes one spin's atoms to the other's, which makes the two spins' bands the same at every k-point. None of the orders that were searched is one.", "The remaining notes are on the crystal's structure and ground state.", "The crystal's structure is within 0.1 Å of space group Pmmm.", "The crystal's relaxation began in space group Pmmm with 19 atoms in the primitive cell, and didn't keep that symmetry.", "Another structure of this formula, one from the Materials Project in space group I4/mmm, lies 9 meV per atom below the crystal.", "The crystal comes out as a metal with its U, which suits insulators: a U favours moments, and an order of charges or orbitals that would open a gap can be missed."]}}